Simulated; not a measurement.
{"formula": "Sr4CuRu3O12", "space_group": "I4/mmm", "property": "Bader charges", "method": {"name": "r²SCAN+U (U = 3 eV on Cu), with Bader's analysis of the density", "program": "our DFT code", "known_error": "In our tests on over 100 crystals, our DFT code's and VASP's mean charges of an element differed by 0.01 e in the median, and by about 0.3 e at most, in perchlorates, where our DFT code's match a calculation with all the electrons."}, "notes": ["Sites are numbered by element in the order of the structure's list, and are given only where an element's atoms differ by 0.05 e or more.", "A Bader charge is not an oxidation state: in a salt it's usually smaller, and in an alloy it also counts how the atoms share the space.", "Our own script averages the atoms' charges, and gives any maximum of the density on a bond between two like atoms of a non-metal or metalloid to those atoms.", "Electrons between the atoms, as in an electride, count as an atom's unless the density has a maximum there.", "The remaining notes are on the crystal's structure and ground state.", "r²SCAN+U can choose the wrong magnetic order, or give one to a crystal that really has none.", "With a U, an order of the d orbitals can distort a crystal far more than it really does."], "caution": "The crystal's structure or ground state is in some doubt; see the notes after the results.", "values": {"mean_charges_e": {"Sr": 1.65, "Cu": 1.35, "Ru": 2.02, "O": -1.17}, "charges_of_unlike_sites_e": {"Ru1": 1.91, "Ru2": 2.08, "O1": -1.12, "O2": -1.15, "O3": -1.18, "O4": -1.18}, "mean_basin_volumes_Å3": {"Sr": 15.8, "Cu": 8.0, "Ru": 9.7, "O": 12.0}}, "structure": {"cell": {"a": 7.971, "c": 7.69}, "sites": [["Sr", "8f", 0.25, 0.25, 0.25], ["Cu", "2a", 0, 0, 0], ["Ru", "2b", 0, 0, 0.5], ["Ru", "4c", 0, 0.5, 0], ["O", "4d", 0, 0.5, 0.25], ["O", "4e", 0, 0, 0.2528], ["O", "8i", 0.2596, 0, 0], ["O", "8j", 0.247, 0.5, 0]], "relaxed_in": "r²SCAN+U (U = 3 eV on Cu)", "starting_structure": "a calculated one from the Alexandria database"}, "ground_state": {"method": "r²SCAN+U", "program": "our DFT code", "energy_above_hull_meV_per_atom": 34, "magnetic_order": "antiferromagnetic"}, "notes_on_the_results": {"notes": ["The remaining notes are on the crystal's structure and ground state.", "The crystal's relaxation began in space group Im-3m with 20 atoms in the primitive cell, and didn't keep that symmetry.", "Against the structure on which the magnetic orders were first compared, the lowest one's relaxation strains the crystal by up to 1.5%.", "The crystal comes out as a metal with its U, which suits insulators: a U favours moments, and an order of charges or orbitals that would open a gap can be missed.", "The ground state leaves out spin–orbit coupling, which is strong on Ru, and can change or remove the moments, and with them the order and any gap."]}, "run_times": {"this_property": ["Our DFT code, r²SCAN+U single point with Bader charges (40 atoms, 256 k-points, spin-polarised): 88 s on 16 vCPUs (Intel Xeon)."]}}